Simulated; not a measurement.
{"formula": "Ca2Au3Ge", "space_group": "Pmm2", "property": "relaxed structure and formation energy", "method": {"name": "r²SCAN", "program": "dft", "known_error": "On alloys and other crystals with few anions or none in our tests, it missed measured formation enthalpies by 0.05 eV per atom and volumes by 1.5% on average. Its competing phases and elements may have used any of our builds. Put on one zero, their energies agreed within 0.13 meV per atom in nine of ten, but about one magnetic run in fifty ended in another state."}, "notes": ["A learned potential took the relaxation's first steps, and DFT finished it. No distortion of lower symmetry was looked for, except any that an order of spins or orbitals brings, so the crystal may be unstable against one.", "The values with spin–orbit coupling rest on a further run, with no atom moved. All the others leave it out.", "The hull is built from a list of measured and predicted phases of these elements, in the same method. Most of those were relaxed by a learned potential and then loosely by DFT, which in a few left the potential's cell as it was.", "In our tests the cohesive energies of 22 transition metals missed by 0.4 eV per atom on average, and a compound carries its elements' errors in proportion.", "The states at the Fermi level are averaged over about 0.1 eV.", "A label such as Ca1 counts that element's sites, in the structure's order.", "The formation energy is relative to fcc Ca, fcc Au and diamond Ge.", "Our list of phases has no other structure of this formula, so none was compared."], "values": {"formation_energy_eV_per_atom": -0.741, "energy_above_hull_meV_per_atom": 35, "cohesive_energy_eV_per_atom": 3.79, "band_gap_eV": 0.0, "states_at_fermi_level_per_eV_per_atom": 0.32, "unenhanced_sommerfeld_coefficient_mJ_per_K2_per_mol_of_atoms": 0.76, "density_g_per_cm3": 9.33, "volume_Å3_per_atom": 22.05, "magnetic_order": "none", "formation_energy_with_spin_orbit_eV_per_atom": -0.748, "band_gap_with_spin_orbit_eV": 0.0, "states_at_fermi_level_with_spin_orbit_per_eV_per_atom": 0.34, "dimensions_of_bonding": 3, "is_polar": true, "nearest_neighbours_Å": {"Au–Ge": 2.53, "Au–Au": 2.76, "Ca–Au": 3.12}, "neighbours": {"Ca1": "8 Au (4 at 3.12, 2 at 3.13 and 2 at 3.18 Å), 4 Ge at 3.29 Å and 2 Ca at 3.63 Å", "Ca2": "10 Au (4 at 3.16, 2 at 3.26 and 4 at 3.33 Å), 2 Ge at 3.21 Å and 2 Ca at 3.63 Å", "Au1": "3 Au (2 at 2.76 and 1 at 2.77 Å) and 6 Ca (4 at 3.16 and 2 at 3.18 Å)", "Au2": "2 Ge at 2.53 Å, 1 Au at 2.77 Å and 6 Ca (2 at 3.13 and 4 at 3.33 Å)", "Au3": "1 Ge at 2.57 Å, 2 Au at 2.76 Å and 6 Ca (4 at 3.12 and 2 at 3.26 Å)", "Ge": "3 Au (2 at 2.53 and 1 at 2.57 Å) and 6 Ca (2 at 3.21 and 4 at 3.29 Å)"}, "shortest_distances_of_other_pairs_Å": {"Ge–Ge": 3.63}, "lowest_mixture_of_other_formulas": [{"formula": "CaAu2", "space_group": "Imma", "share_of_atoms": 0.5, "formation_energy_eV_per_atom": -0.763, "structure_is_from": "the Materials Project"}, {"formula": "CaAuGe", "space_group": "Pnma", "share_of_atoms": 0.5, "formation_energy_eV_per_atom": -0.788, "structure_is_from": "the Materials Project"}], "energy_above_that_mixture_meV_per_atom": 35}, "structure": {"cell": {"a": 3.629, "b": 4.602, "c": 7.923}, "sites": [["Ca", "1a", 0, 0, 0], ["Ca", "1b", 0, 0.5, 0.4776], ["Au", "1c", 0.5, 0, 0.3289], ["Au", "1c", 0.5, 0, 0.6781], ["Au", "1d", 0.5, 0.5, 0.136], ["Ge", "1d", 0.5, 0.5, 0.8116]], "relaxed_in": "r²SCAN", "before_relaxation": {"source": "a calculated one from the Alexandria database", "space_group": "Pmm2", "cell": {"a": 3.635, "b": 4.645, "c": 8.04}, "sites": [["Ca", "1a", 0, 0, 0], ["Ca", "1b", 0, 0.5, 0.4797], ["Au", "1c", 0.5, 0, 0.3306], ["Au", "1c", 0.5, 0, 0.6784], ["Au", "1d", 0.5, 0.5, 0.1366], ["Ge", "1d", 0.5, 0.5, 0.813]]}}, "notes_on_the_results": {"notes": ["The relaxed crystal is itself among the listed phases, one from Alexandria.", "No lower state came from starting with parallel spins."]}, "run_times": {"relaxation_and_ground_state": ["The learned potential PET-MAD, first guess at the structure, which DFT may not use (6 atoms): 10 s on 4 vCPUs (Intel Xeon).", "r²SCAN single point, 5 runs (6 atoms): from 8 s (90 k-points, spin-polarised) to 34 s (252 k-points, spin-polarised, light settings) on 4 vCPUs (Intel Xeon), summing to 99 s.", "r²SCAN relaxation, 2 runs (6 atoms): 29 s (280 k-points, 5 steps) and 39 s (660 k-points, 4 steps) on 4 vCPUs.", "r²SCAN single point with band energies (6 atoms, 336 k-points, bands at 290 k-points): 41 s on 4 vCPUs (Intel Xeon 6975P-C).", "r²SCAN single point with density of states (6 atoms, 128 k-points, 1,024-point k-mesh for the density of states): 28 s on 4 vCPUs (Intel Xeon 6975P-C).", "r²SCAN+SOC single point with density of states (6 atoms, 128 k-points, 1,024-point k-mesh for the density of states): 2.0 min on 4 vCPUs (Intel Xeon Platinum 8259CL).", "Together these used 25 vCPU-minutes."]}}